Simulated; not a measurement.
{"formula": "YBiSe3", "space_group": "P2_1/m", "property": "point defect", "of": {"defect": "Bi vacancy"}, "method": {"name": "r²SCAN+rVV10 supercell at one k-point, searched from several starting structures in PBEsol, corrected for its size, and set against HSE06's band edges", "program": "VASP 6.6.1, with our DFT code for the band edges and the permittivity, and pydefect 0.10.1 for the correction"}, "notes": ["Charges from +3 to −3 were calculated, in a supercell of 50 atoms whose images lie 10.9 Å apart. There, at one mean-value k-point, away from Γ, VASP relaxed 53 defect structures with PBEsol, and then, with r²SCAN+rVV10, the best at each charge that the defect held. A relaxation stops, often at its first step in the second functional, once it is predicted to gain under 4 meV more in the first or 8 meV in the second, and that gain is counted. One that runs out of steps may have up to 50 meV left. The size correction (after Kumagai and Oba) uses a static permittivity of 12 to 38 by axis.", "At a charge of −1 or above, the vacancy's holes can bond the anions around it in many ways. So further starting structures brought those anions together, or moved one towards the empty site. The most promising new structures, if any, were also relaxed in r²SCAN+rVV10, and count where it finds them clearly lower. A still lower one isn't ruled out.", "Only the nearest neighbours are listed, so longer bonds may be left out.", "The remaining notes are on the crystal's structure and ground state.", "Without spin–orbit coupling, the gap in r²SCAN+rVV10 of a compound of Pb, Bi or Po can be far wider than the real one, as it is in PbTe and Bi₂Te₃.", "With spin–orbit coupling a gap in r²SCAN+rVV10 is usually too narrow, so it needn't be nearer the real one than the gap without."], "caution": "Some of these results are doubtful; see the notes after them.", "values": {"host_band_gap_eV": 1.92, "stable_charges": [1, -1, -3], "transition_levels": [{"charges": "+1/-1", "above_valence_band_eV": 0.65, "below_conduction_band_eV": 1.27}, {"charges": "-1/-3", "above_valence_band_eV": 0.87, "below_conduction_band_eV": 1.05}], "formation_energy_with_fermi_level_at_valence_band_top_eV": {"+1": 1.07, "0": 2.12, "-1": 2.36, "-3": 4.09}, "formation_energy_with_fermi_level_in_mid_gap_eV": 1.22, "growth_for_these_energies": {"favours_the_defect": "most", "chemical_potentials_from_elements_at_0_K_eV": {"Bi": -0.75}, "in_equilibrium_with": ["the phases into which the crystal would decompose, in its place", "solid Bi₂Se₃ from the Materials Project", "solid Y₂Se₃ from the Materials Project", "solid Y₈Se₁₅ (structure by analogy)"]}, "opposite_growth": {"chemical_potentials_from_elements_at_0_K_eV": {"Bi": 0.0}, "in_equilibrium_with": ["the phases into which the crystal would decompose, in its place", "elemental Bi"], "adds_to_formation_energy_eV": 0.75}, "capture_of_a_carrier": {"charge_before": 0, "captures": "hole", "zero_phonon_line_eV": 1.05, "relaxation_energy_eV": 0.94, "mean_phonon_energy_meV": 8, "huang_rhys_factor": 113.0, "classical_barrier_to_nonradiative_capture_eV": 0.0, "emission_peak_if_radiative_eV": null, "emission_width_at_300_K_eV": null}}, "structure": {"cell": {"a": 7.117, "b": 4.118, "c": 10.389, "beta": 100.81}, "sites": [["Y", "2e", 0.235, 0.25, 0.4784], ["Bi", "2e", 0.3505, 0.25, 0.8555], ["Se", "2e", 0.5559, 0.25, 0.3531], ["Se", "2e", 0.748, 0.25, -0.0154], ["Se", "2e", 0.9761, 0.25, 0.6638]], "relaxed_in": "r²SCAN+rVV10", "starting_structure": "a calculated one from the Alexandria database"}, "ground_state": {"method": "r²SCAN+rVV10", "program": "our DFT code", "energy_above_hull_meV_per_atom": 36, "magnetic_order": "none"}, "notes_on_the_results": {"notes": ["Aligned by the mean electrostatic potential, HSE06's valence-band top lies 0.17 eV below r²SCAN+rVV10's, and its conduction-band bottom 0.11 eV above r²SCAN+rVV10's, whose gap is 1.64 eV with the supercell's settings. These values leave out spin–orbit coupling, which narrows the ground state's gap by 0.78 eV. Unless it is said below, a deep level stays put while those edges move, so its depth changes by that edge's shift.", "The level (+1/−1) takes more than one electron at once (negative U), and there the charge 0 lies 0.40 eV higher. The level (−1/−3) takes more than one electron at once (negative U), and there the charge −2 lies 0.13 eV higher with its hole self-trapped (and its self-interaction taken out).", "At a charge of −3, its 6 nearest Se (at first 2.82 to 3.15 Å away) move by under 0.05 Å on average. At a charge of −1, one Se atom nearby moves 1.1 Å towards the site, and then has 1 Se at 2.38 Å and 1 Bi at 2.84 Å, while one other Se atom moves 0.9 Å towards the site. At a charge of +1, one Se atom nearby moves 2.4 Å, into the empty site, and then has 2 Se at 2.39 Å.", "These energies put the crystal 36 meV per atom above its competing phases of other formulas, so it is taken as level with them, which narrows the chemical potentials' range or fixes them.", "At a charge of 0 the defect can capture a hole from the valence-band top, which frees 1.05 eV. The atoms then move, by 6.9 amu^½ Å in mass-weighted distance, and give 0.94 eV to phonons, so the emission peaks at 0.11 eV. Of that relaxation, 0.10 eV is the correction for the cell's size, mostly for the ions' polarisation beyond it. The motion and its forces are only those within the cell. By the forces that set off that motion, the phonons' mean energy is 8 meV, and so the Huang–Rhys factor is 113. That makes the band 0.21 eV wide at half its height in the cold, and 0.52 eV at 300 K. The two states' parabolas cross 0.00 eV up, which is the classical barrier to capture without light. Any error in HSE06's gap passes into these energies. This capture is at the level (+1/0), 1.05 eV above the valence-band top and 0.87 eV below the conduction-band bottom. That isn't among the levels above, since the state at a charge of 0 misses being stable by 0.40 eV where it comes nearest. In that state, with one unpaired electron and 78% of the atoms' spin on two Se, one Se atom nearby moves 2.1 Å towards the site, and then has 1 Se at 2.35 Å. Stiff modes rule the phonons' mean energy, so the Huang–Rhys factor is a lower bound. By these energies so much of what the capture frees goes to phonons that it would hardly give light, so its peak and width are only for information. In our tests in GaN, this method's emission peaks were 0.15 to 0.9 eV too low.", "With the Fermi level at the valence-band top, the formation energy is 3.36 eV at a charge of −2. By these runs that charge is never stable.", "With the Fermi level less than 0.55 eV below the conduction-band bottom its energy is below zero, so it would form until it had pushed the Fermi level back."], "on_the_method": {"known_error": "This sort of defect wasn't checked systematically, but donors' levels deeper than 0.1 eV were 0.4 eV from measured ones on average, and anion vacancies' 0.6 eV; formation energies were 0.5 eV off for Schottky and Frenkel pairs, nearly all in halides, and a like calculation of neutral oxygen vacancies was 0.8 eV off."}}, "run_times": {"this_property": ["Our DFT code, r²SCAN single point, 2 runs (10 atoms): 10 s (36 k-points) and 18 s (144 k-points) on 4 vCPUs (AMD EPYC).", "Our DFT code, r²SCAN single point with band energies (10 atoms, 36 k-points, bands at 89 k-points): 8 s on 16 vCPUs (AMD EPYC).", "Our DFT code, r²SCAN single point with band energies, 2 runs (10 atoms, 36 k-points): 14 s (bands at 19 k-points) and 16 s (bands at 41 k-points) on 4 vCPUs (AMD EPYC).", "Our DFT code, HSE06 single point with band energies (10 atoms, 36 k-points, bands at 5 k-points): 2.4 min on 16 vCPUs (AMD EPYC).", "Our DFT code, r²SCAN single point with band energies (10 atoms, 72 k-points, bands at 4 k-points): 16 s on 4 vCPUs (AMD EPYC).", "Our DFT code, r²SCAN DFPT Γ-point phonons, permittivity and Born charges with their ground state (10 atoms, 48 k-points, further k-points of its own for the field's response): 1.7 min on 16 vCPUs (AMD EPYC).", "pydefect, finite-size charge corrections, 69 runs: 2 to 8 s each on 4 vCPUs, summing to 2.9 min.", "Its runs, timed or not, include those on the perfect crystal, and any on an element, but not those behind its hull of competing phases."]}}